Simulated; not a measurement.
{"formula": "TiMnCoSi", "space_group": "F-43m", "property": "spin–orbit splittings at the band edges", "method": {"name": "r²SCAN with spin–orbit coupling", "program": "dft", "known_error": "In our tests on 11 semiconductors with no atom heavier than tellurium, r²SCAN's split-off energies were typically 5% under the measured ones (in Carrier and Wei, arXiv:cond-mat/0403409), while its gaps are usually too narrow, and its spin splittings have had only one test against measurement (Sakano et al., arXiv:1205.3005)."}, "notes": ["The bands, and so the gap, were made self-consistent with spin–orbit coupling, with no atom moved.", "The remaining notes are on the crystal's structure and ground state.", "r²SCAN puts the magnetic metals Cr, Fe and Co too low in energy beside many of their compounds, so one that has been made can seem unstable, most of all where that element is among its competing phases.", "In an intermetallic compound, boride, carbide or silicide of a transition metal, the gap in r²SCAN can be too wide as well as too narrow."], "values": {"r²SCAN_gap_without_the_coupling_eV": 0.61, "r²SCAN_gap_with_the_coupling_eV": 0.6, "valence_top_at": "Γ", "conduction_bottom_at": "X", "valence_split_off_energy_eV": 0.021, "valence_spin_splitting_meV": 0, "valence_spin_splitting_coefficient_α_eV_Å": "under 0.05", "conduction_spin_splitting_meV": 0, "conduction_spin_splitting_coefficient_α_eV_Å": "under 0.05"}, "structure": {"cell": {"a": 5.677}, "sites": [["Ti", "4a", 0, 0, 0], ["Mn", "4c", 0.25, 0.25, 0.25], ["Co", "4d", 0.75, 0.75, 0.75], ["Si", "4b", 0.5, 0.5, 0.5]], "relaxed_in": "r²SCAN", "starting_structure": "a calculated one from the Open Quantum Materials Database"}, "ground_state": {"method": "r²SCAN", "program": "dft", "energy_above_hull_meV_per_atom": 65, "magnetic_order": "none"}, "notes_on_the_results": {"notes": ["Without the coupling, the valence edge at Γ is a threefold level. With it, the edge there is twofold, counting spins, and a fourfold level lies 21 meV lower, which is the split-off energy. The coupling has the reverse of its sign in p orbitals, so papers often give this energy a minus sign.", "Without the coupling, the conduction edge isn't a threefold level that lies clear of the other bands, so it gets no split-off energy.", "Spins at the valence edge: the band's two branches lie within 1 meV of each other. Near Γ they have no splitting that is linear in k, or one with a coefficient under 0.05 eV Å.", "Spins at the conduction edge: the band's two branches lie within 1 meV of each other. Near X they have no splitting that is linear in k, or one with a coefficient under 0.05 eV Å. The fit gives about 0.007, which is too small to be resolved here."]}, "run_times": {"this_property": ["r²SCAN+SOC single point with band energies (4 atoms, 7×7×7 k-mesh, with a search for the band edges over many further k-points): 9 s on 4 vCPUs (AMD EPYC)."]}}